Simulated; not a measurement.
{"formula": "Pb4(CO3)Cl6·H2O", "space_group": "P2_1/m", "property": "electronic permittivity and Born charges", "method": {"name": "HSE06 perturbation theory, with the ions held, on the structure from r²SCAN+rVV10", "program": "dft", "known_error": "In our tests of HSE06 on 19 crystals without moments, the electronic permittivity was typically 2% from the measured one, and at worst 35% too low, but no tested crystal was molecular or hydrogen-bonded."}, "notes": ["The indices and the reflectance, at normal incidence, hold well below the gap and above the vibrations, and the polarisability is by Clausius and Mossotti's relation. A single permittivity is a mean over directions, and the single index and the reflectance follow from the mean electronic permittivity. The principal indices are listed lowest first, and the birefringence is their spread.", "Tensors have x along a and y in the plane of a and b, and a Born tensor is that of the atom at its site's listed position, with a row for each direction of the field. An element's sites are numbered in the structure's order.", "The structure's stability wasn't tested in HSE06.", "The values leave out spin–orbit coupling.", "The remaining notes are on the crystal's structure and ground state.", "The gap in r²SCAN+rVV10 is typically 20 to 30% too narrow, by our tests.", "With spin–orbit coupling a gap in r²SCAN+rVV10 is usually too narrow, so it needn't be nearer the real one than the gap without."], "caution": "Some of these results are doubtful; see the notes after them.", "values": {"electronic_permittivity": 4.25, "refractive_index": 2.06, "principal_refractive_indices": [2.02, 2.074, 2.093], "birefringence": 0.073, "reflectance_below_the_gap": 0.12, "electronic_polarisability_Å3_per_formula_unit": 39.2, "electronic_permittivity_tensor": [[4.28, 0, 0.14], [0, 4.3, 0], [0.14, 0, 4.18]], "born_charges_e": [{"site": "Pb1", "mean": 3.54, "tensor": [[3.88, 0, 0.11], [0, 3.31, 0], [0.05, 0, 3.42]]}, {"site": "Pb2", "mean": 3.56, "tensor": [[4.41, 0, 0.1], [0, 3.4, 0], [0.08, 0, 2.87]]}, {"site": "Pb3", "mean": 3.63, "tensor": [[3.52, 0.11, 0.09], [0.08, 3.84, -0.2], [0.23, 0, 3.53]]}, {"site": "H", "mean": 0.62, "tensor": [[0.42, -0.03, 0.1], [-0.04, 0.59, 0.04], [0.04, 0.27, 0.84]]}, {"site": "C", "mean": 2.36, "tensor": [[1.93, 0, 1.46], [0, 4.08, 0], [1.18, 0, 1.08]]}, {"site": "O1", "mean": -1.93, "tensor": [[-1.92, 0, -0.74], [0, -2.85, 0], [-0.7, 0, -1.03]]}, {"site": "O2", "mean": -1.42, "tensor": [[-1.54, 0, -0.15], [0, -1.08, 0], [-0.05, 0, -1.64]]}, {"site": "O3", "mean": -2.02, "tensor": [[-1.99, 0.59, -0.31], [0.68, -2.87, 0.35], [-0.27, 0.06, -1.21]]}, {"site": "Cl1", "mean": -1.8, "tensor": [[-1.81, 0, 0.01], [0, -1.88, 0], [0, 0, -1.72]]}, {"site": "Cl2", "mean": -1.8, "tensor": [[-1.89, 0, 0.06], [0, -1.32, 0], [0.06, 0, -2.19]]}, {"site": "Cl3", "mean": -1.76, "tensor": [[-1.95, 0, -0.21], [0.05, -1.74, 0.34], [-0.26, 0.41, -1.6]]}, {"site": "Cl4", "mean": -1.71, "tensor": [[-1.54, 0.02, -0.08], [-0.01, -1.66, 0.09], [-0.04, -0.06, -1.95]]}]}, "structure": {"cell": {"a": 4.176, "b": 9.162, "c": 16.496, "beta": 91.68}, "sites": [["Pb", "2e", 0.2406, 0.25, 0.4631], ["Pb", "2e", 0.2498, 0.25, 0.9856], ["Pb", "4f", 0.3065, 0.5119, 0.7675], ["H", "4f", 0.258, 0.6667, 0.3976], ["C", "2e", 0.9097, 0.25, 0.7446], ["O", "2e", 0.173, 0.25, 0.7883], ["O", "2e", 0.7466, 0.25, 0.5655], ["O", "4f", 0.2094, 0.6273, 0.2788], ["Cl", "2e", 0.2143, 0.25, 0.2821], ["Cl", "2e", 0.7576, 0.25, 0.1043], ["Cl", "4f", 0.2606, 0.5495, 0.0863], ["Cl", "4f", 0.2666, 0.5296, 0.5869]], "relaxed_in": "r²SCAN+rVV10", "starting_structure": "a measured one from the Crystallography Open Database"}, "ground_state": {"method": "r²SCAN+rVV10", "program": "dft", "energy_above_hull_meV_per_atom": 0, "magnetic_order": "none"}, "notes_on_the_results": {"notes": ["Those differ slightly, which adds to the error of any difference between the runs, and can by itself fail a check.", "The field's k-mesh was a little too coarse. So HSE06's response is corrected by two thirds of the change that r²SCAN shows from that mesh to a converged one, since HSE06's electronic permittivity changed by about that share in our tests. Uncorrected, the mean electronic permittivity is 4.21."]}, "run_times": {"this_property": ["HSE06 single point (34 atoms, 6 k-points): 38 s on 16 vCPUs (AMD EPYC).", "HSE06 DFPT permittivity and Born charges with their ground state (34 atoms, 6 k-points): 16 min on 32 vCPUs (Intel Xeon).", "r²SCAN DFPT permittivity and Born charges with their ground state (34 atoms, 6 k-points): 3.2 min on 16 vCPUs (Intel Xeon).", "r²SCAN DFPT permittivity and Born charges with their ground state (34 atoms, 16 k-points, further k-points of its own for the field's response): 37 s on 16 vCPUs (AMD EPYC).", "Together these used 9.8 vCPU-hours."]}}